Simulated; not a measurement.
{"formula": "Ca2LaNbO6", "space_group": "R3", "property": "elastic stiffness", "method": {"name": "r²SCAN, from the stresses under strains of about 1% with the atoms relaxed, at 0 K", "program": "dft", "known_error": "In our tests of r²SCAN on semiconductors and insulators without moments, the bulk modulus was typically 6% from the measured one (167 crystals), and the shear modulus 4%, mostly too high (57)."}, "notes": ["The constants are the independent ones, in Voigt's notation, with x along a and y in the plane of a and b.", "The first three moduli are a polycrystal's, as Hill's means of Reuss's and Voigt's bounds, and they give the sound speeds and the Debye temperature. The hydrostatic bulk modulus is a single crystal's, in the limit of zero pressure. The minimum conductivity is Cahill's estimate of what vibrations alone would carry in the same solid fully disordered, at high temperature, and isn't the crystal's.", "An elastically stable crystal can still have unstable vibrations.", "The remaining notes are on the crystal's structure and ground state.", "The crystal lies 60 meV per atom above another structure of this formula, one built by analogy with a form of Ca₂NdNbO₆, in space group Pc.", "In a wide-gap oxide of Ti, V, Nb, Ta, Mo or W, the gap in r²SCAN is typically 0 to 15% below the measured edge of absorption, by our tests."], "values": {"bulk_modulus_GPa": 122, "shear_modulus_GPa": 49.8, "young_modulus_GPa": 132, "poisson_ratio": 0.32, "elastically_stable": true, "elastic_constants_GPa": {"C11": 222, "C12": 111, "C13": 79.1, "C33": 152, "C44": 47.5, "C14": 6.0, "C15": -13.0}, "density_g_per_cm3": 4.71, "hydrostatic_bulk_modulus_GPa": 119, "bulk_modulus_bounds_GPa": [119, 126], "shear_modulus_bounds_GPa": [47.8, 51.8], "universal_anisotropy_index": 0.48, "bulk_over_shear_modulus": 2.46, "young_moduli_along_x_y_z_GPa": [145, 145, 114], "linear_compressibilities_along_x_y_z_per_TPa": [1.91, 1.91, 4.59], "longitudinal_sound_speed_km_per_s": 6.33, "transverse_sound_speed_km_per_s": 3.25, "mean_sound_speed_km_per_s": 3.64, "debye_temperature_K": 446, "minimum_lattice_thermal_conductivity_W_per_m_K": 1.2}, "structure": {"cell": {"a": 5.771, "c": 14.967}, "sites": [["Ca", "3a", 0, 0, 0], ["Ca", "3a", 0, 0, 0.4956], ["La", "3a", 0, 0, 0.2241], ["Nb", "3a", 0, 0, 0.71], ["O", "9b", 0.0163, 0.3926, 0.4383], ["O", "9b", 0.066, 0.6712, 0.2839]], "relaxed_in": "r²SCAN", "starting_structure": "a calculated one from the Alexandria database"}, "ground_state": {"method": "r²SCAN", "program": "dft", "energy_above_hull_meV_per_atom": 60, "magnetic_order": "none"}, "run_times": {"this_property": ["r²SCAN relaxation in a fixed cell for the elastic constants, 4 runs (10 atoms, 5×5×5 k-mesh, 5 steps): 13 to 22 s each on 16 vCPUs (AMD EPYC), summing to 71 s.", "r²SCAN relaxation in a fixed cell for the elastic constants (10 atoms, 5×5×5 k-mesh, 4 steps): 24 s on 4 vCPUs (AMD EPYC).", "Together these used 21 vCPU-minutes."]}}